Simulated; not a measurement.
{"formula": "NaCuZr2F11", "space_group": "P-1", "property": "band gap and magnetic moments under pressure", "method": {"name": "r²SCAN, from cells of slightly less and more volume with the shape and atoms relaxed, at 0 K", "program": "dft", "known_error": "In our tests of r²SCAN on nine mostly stiff crystals without moments, the gap's dE/d ln V was on average 1.0 eV from the measured one and its dE/dP 7 meV per GPa, though a soft crystal's error per GPa can be many times that, and those tests say nothing of a magnet's slopes."}, "notes": ["The remaining notes are on the crystal's structure and ground state.", "r²SCAN can choose the wrong magnetic order, or give one to a crystal that really has none."], "caution": "Some of these results are doubtful; see the notes after them.", "values": {"gap_slope_with_pressure_meV_per_GPa": -38.6, "gap_slope_with_log_volume_eV": 1.34, "least_direct_gap_slope_with_log_volume_eV": null, "log_moment_slope_with_log_volume": -0.02, "hydrostatic_bulk_modulus_GPa": 34.8}, "structure": {"cell": {"a": 5.426, "b": 5.776, "c": 7.657, "alpha": 110.5, "beta": 96.31, "gamma": 106.27}, "sites": [["Na", "1a", 0, 0, 0], ["Cu", "1g", 0, 0.5, 0.5], ["Zr", "2i", 0.4853, 0.2679, 0.7636], ["F", "1f", 0.5, 0, 0.5], ["F", "2i", 0.1997, 0.9326, 0.7226], ["F", "2i", 0.2013, 0.3802, 0.6512], ["F", "2i", 0.2542, 0.5098, 0.3481], ["F", "2i", 0.2247, 0.8011, 0.1145], ["F", "2i", 0.3612, 0.3316, 0.0294]], "relaxed_in": "r²SCAN", "starting_structure": "a calculated one from the Materials Project"}, "ground_state": {"method": "r²SCAN", "program": "dft", "energy_above_hull_meV_per_atom": 13, "band_gap_eV": 1.57, "magnetic_order": "ferromagnetic", "kind_of_order_is_decided_in_this_method": false}, "notes_on_the_results": {"notes": ["With 2% less and more volume (steps of 0.02 in ln V), and the shape and atoms relaxed, in the same magnetic order, the pressure changes by +0.69 and −0.70 GPa, which is a bulk modulus of 34.8 GPa. Each 1% of volume changes a by 0.57%, b by 0.31% and c by 0.13%, and the angles too.", "The r²SCAN gap changes by −25 meV when squeezed and by +29 meV when stretched, so dE/d ln V is 1.34 eV and dE/dP is −38.6 meV per GPa.", "The least direct gap changes by −28 meV when squeezed and by +37 meV when stretched. Those make no single slope. The squeezed side alone gives a dE/d ln V of 1.41 eV and the stretched side 1.85, and neither counts as a result.", "The integral of the spin density's size, which is 0.07 μB per atom, changes by +0.02% when squeezed and by −0.05% when stretched, so d ln m/d ln V is −0.02. The net moment doesn't change.", "The remaining notes are on the crystal's structure and ground state.", "The magnetic order is undecided, since the lowest states are too close to rank with confidence.", "Without a U, the gap in r²SCAN of a compound with moments on an open d shell can be several times too narrow."]}, "run_times": {"this_property": ["r²SCAN relaxation in a fixed cell, 11 runs (15 atoms, 210 k-points, spin-polarised): from 29 s (1 step) to 1.7 min (6 steps) on 16 vCPUs (AMD EPYC), summing to 11 min.", "r²SCAN single point with band energies, 3 runs (15 atoms, 210 k-points, spin-polarised): from 18 s (bands at 79 k-points) to 27 s (bands at 78 k-points) on 16 vCPUs (AMD EPYC), summing to 69 s.", "Together these used 3.4 vCPU-hours."]}}